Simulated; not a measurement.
{"formula": "K2Tl3OsO6", "space_group": "C2/m", "property": "relaxed structure and formation energy", "method": {"name": "r²SCAN", "program": "our DFT code", "known_error": "On oxides and halides in our tests, it missed measured formation enthalpies by 0.07 eV per atom and volumes by 1% on average. Its competing phases and elements may have used any of our builds. Put on one zero, their energies agreed within 0.13 meV per atom in nine of ten, but about one magnetic run in fifty ended in another state."}, "notes": ["A learned potential took the relaxation's first steps, and DFT finished it. No distortion of lower symmetry was looked for, except any that an order of spins or orbitals brings, so the crystal may be unstable against one.", "The values with spin–orbit coupling rest on a further run, with no atom moved and the spins started along c. All the others leave it out. In our tests on six compounds, our DFT code and VASP differed by 0.01 eV per atom on average in the coupling's effect on the formation energy.", "The hull is built from a list of measured and predicted phases of these elements, in the same method. Most of those were relaxed by a learned potential and then loosely by DFT, which in a few left the potential's cell as it was.", "In our tests the cohesive energies of 22 transition metals missed by 0.4 eV per atom on average, and a compound carries its elements' errors in proportion.", "Without spin–orbit coupling, which lowers free atoms of Tl, Pb, Bi and Po, the cohesive energy is too high.", "The states at the Fermi level are averaged over about 0.1 eV.", "A label such as Tl1 counts that element's sites, in the structure's order.", "The formation energy is relative to bcc K, hcp Tl, hcp Os and O₂ molecules.", "Our list of phases has no other structure of this formula, so none was compared.", "Without a U, r²SCAN can turn an insulating oxide or halide with moments into a metal.", "The magnetic orders were compared without spin–orbit coupling, which is strong on Os, and can change which is lowest.", "r²SCAN can give a metal moments that are too large, or that the real one lacks, and can choose the wrong order."], "values": {"formation_energy_eV_per_atom": -1.194, "energy_above_hull_meV_per_atom": 19, "cohesive_energy_eV_per_atom": 3.95, "band_gap_eV": 0.0, "states_at_fermi_level_per_eV_per_atom": 0.21, "unenhanced_sommerfeld_coefficient_mJ_per_K2_per_mol_of_atoms": 0.5, "density_g_per_cm3": 7.79, "volume_Å3_per_atom": 17.36, "magnetic_order": "ferromagnetic", "kind_of_order_is_decided_in_this_method": true, "net_moment_μB_per_formula_unit": 1.0, "formation_energy_with_spin_orbit_eV_per_atom": -1.163, "band_gap_with_spin_orbit_eV": 0.0, "states_at_fermi_level_with_spin_orbit_per_eV_per_atom": 0.21, "dimensions_of_bonding": 3, "is_polar": false, "nearest_neighbours_Å": {"Os–O": 1.88, "Tl–O": 2.48, "K–O": 2.64}, "neighbours": {"K": "6 O (2 at 2.64, 2 at 2.74 and 2 at 2.85 Å)", "Tl1": "6 O (4 at 2.70 and 2 at 3.06 Å)", "Tl2": "4 O (2 at 2.48 and 2 at 2.60 Å) [TlO₄, all to one side, with angles of 64, 89, 101 and 160°]", "Os": "6 O (4 at 1.88 and 2 at 1.98 Å) [OsO₆ octahedron]", "O1": "1 Os at 1.98 Å, 3 Tl (2 at 2.48 and 1 at 3.06 Å) and 2 K at 2.85 Å", "O2": "1 Os at 1.88 Å, 2 Tl at 2.60 and 2.70 Å and 2 K at 2.64 and 2.74 Å"}, "shortest_distances_of_other_pairs_Å": {"Tl–Os": 3.53, "Tl–Tl": 3.54, "K–Tl": 3.6, "K–K": 3.65, "K–Os": 3.71}, "lowest_mixture_of_other_formulas": [{"formula": "K2OsO4", "space_group": "Amm2", "share_of_atoms": 0.583, "formation_energy_eV_per_atom": -1.574, "structure_is_from": "our own calculations"}, {"formula": "Tl4O3", "space_group": "P2_1/m", "share_of_atoms": 0.292, "formation_energy_eV_per_atom": -0.727, "structure_is_from": "the Materials Project"}, {"formula": "Tl2O", "space_group": "R-3m", "share_of_atoms": 0.125, "formation_energy_eV_per_atom": -0.664, "structure_is_from": "the Materials Project"}], "energy_above_that_mixture_meV_per_atom": 19}, "structure": {"cell": {"a": 6.355, "b": 11.257, "c": 6.104, "beta": 107.43}, "sites": [["K", "4g", 0, 0.17, 0], ["Tl", "2c", 0, 0, 0.5], ["Tl", "4h", 0, 0.3426, 0.5], ["Os", "2b", 0, 0.5, 0], ["O", "4i", 0.3262, 0, 0.2202], ["O", "8j", 0.1819, 0.3827, 0.1789]], "relaxed_in": "r²SCAN", "before_relaxation": {"source": "a calculated one from the Alexandria database", "space_group": "C2/m", "cell": {"a": 6.436, "b": 11.465, "c": 6.216, "beta": 107.61}, "sites": [["K", "4g", 0, 0.1703, 0], ["Tl", "2c", 0, 0, 0.5], ["Tl", "4h", 0, 0.3452, 0.5], ["Os", "2b", 0, 0.5, 0], ["O", "4i", 0.3252, 0, 0.2159], ["O", "8j", 0.1825, 0.3831, 0.1803]]}}, "notes_on_the_results": {"notes": ["Through its 6 O, Tl1 shares edges with 4 Tl and 2 Os, and corners with 2 Os. Through its 4 O, Tl2 shares edges with 3 Tl and 2 Os. Through its 6 O, Os shares edges with 6 Tl, and corners with 2 Tl. That count leaves out K.", "Its Fermi level lies about 0.5 eV above a gap of about 0.3 eV, with 1 electron between them for every 12 atoms."]}, "run_times": {"relaxation_and_ground_state": ["The learned potential PET-MAD, first guess at the structure, which DFT may not use (12 atoms): 9 s on 4 vCPUs (AMD EPYC).", "Our DFT code, r²SCAN single point, 2 runs (12 atoms): 16 s (135 k-points, light settings) and 20 s (45 k-points, spin-polarised) on 4 vCPUs (Intel Xeon).", "Our DFT code, r²SCAN single point, 15 runs (spin-polarised): from 11 s (12 atoms, 160 k-points, light settings) to 1.9 min (48 atoms, 128 k-points) on 16 vCPUs (Intel Xeon), summing to 10 min.", "Our DFT code, r²SCAN relaxation, 2 runs (spin-polarised): 33 s (12 atoms, 192 k-points, 6 steps) and 1.8 min (24 atoms, 96 k-points, 11 steps) on 16 vCPUs (Intel Xeon).", "Our DFT code, r²SCAN single point with band energies, 3 runs (12 atoms, 8×8×8 k-mesh, spin-polarised): from 23 s (bands at 37 k-points) to 37 s (bands at 306 k-points) on 16 vCPUs (Intel Xeon), summing to 88 s.", "Our DFT code, r²SCAN single point with density of states (12 atoms, 108 k-points, 864-point k-mesh for the density of states, spin-polarised): 24 s on 16 vCPUs (Intel Xeon).", "Our DFT code, r²SCAN+SOC single point with density of states (12 atoms, 108 k-points, 864-point k-mesh for the density of states): 2.1 min on 16 vCPUs (Intel Xeon).", "Together these used 4.4 vCPU-hours."]}}